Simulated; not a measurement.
{"formula": "YNb3Se6", "space_group": "P6_3/mcm", "property": "spin–orbit splittings at the band edges", "method": {"name": "r²SCAN with spin–orbit coupling", "program": "dft", "known_error": "In our tests on 11 semiconductors with no atom heavier than tellurium, r²SCAN's split-off energies were typically 5% under the measured ones (in Carrier and Wei, arXiv:cond-mat/0403409), while its gaps are usually too narrow, and its spin splittings have had only one test against measurement (Sakano et al., arXiv:1205.3005)."}, "notes": ["The bands, and so the gap, were made self-consistent with spin–orbit coupling, with no atom moved.", "The crystal has an inversion, which with time reversal keeps every level twofold, so no band's spins are split."], "caution": "The crystal's structure or ground state is in some doubt; see the notes after the results.", "values": {"r²SCAN_gap_without_the_coupling_eV": 0.44, "r²SCAN_gap_with_the_coupling_eV": 0.44, "valence_top_at": "Γ", "conduction_bottom_at": "M", "valence_spin_splitting_meV": 0, "valence_spin_splitting_coefficient_α_eV_Å": 0, "conduction_spin_splitting_meV": 0, "conduction_spin_splitting_coefficient_α_eV_Å": 0}, "structure": {"cell": {"a": 6.078, "c": 14.319}, "sites": [["Y", "2b", 0, 0, 0], ["Nb", "2a", 0, 0, 0.25], ["Nb", "4c", "1/3", "2/3", 0.25], ["Se", "12k", 0.3394, 0, 0.134]], "relaxed_in": "r²SCAN", "starting_structure": "a guess, made by putting other elements into another crystal's structure, and relaxing or resizing it with learned potentials"}, "ground_state": {"method": "r²SCAN", "program": "dft", "energy_above_hull_meV_per_atom": 0, "magnetic_order": "none"}, "notes_on_the_results": {"notes": ["Without the coupling, neither edge is a threefold level that lies clear of the other bands, so no split-off energy is given.", "The remaining notes are on the crystal's structure and ground state.", "In r²SCAN, a gap as narrow as this crystal's is often half the real one, or less."]}, "run_times": {"this_property": ["r²SCAN+SOC single point with band energies (20 atoms, 50 k-points, with a search for the band edges over many further k-points): 31 s on 16 vCPUs (Intel Xeon)."]}}